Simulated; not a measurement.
{"formula": "Nb14WMo", "space_group": "Cmmm", "property": "Bader charges", "method": {"name": "r²SCAN, with Bader's analysis of the density", "program": "our DFT code", "known_error": "In our tests on over 100 crystals, our DFT code's and VASP's mean charges of an element differed by 0.01 e in the median, and by about 0.3 e at most, in perchlorates, where our DFT code's match a calculation with all the electrons."}, "notes": ["Sites are numbered by element in the order of the structure's list, and are given only where an element's atoms differ by 0.05 e or more.", "A Bader charge is not an oxidation state: in a salt it's usually smaller, and in an alloy it also counts how the atoms share the space.", "Our own script averages the atoms' charges, and gives any maximum of the density on a bond between two like atoms of a non-metal or metalloid to those atoms.", "Electrons between the atoms, as in an electride, count as an atom's unless the density has a maximum there.", "The values leave out spin–orbit coupling."], "structure": {"cell": {"a": 6.551, "b": 9.289, "c": 9.305}, "sites": [["Nb", "2a", 0, 0, 0], ["Nb", "2b", 0.5, 0, 0], ["Nb", "4e", 0.25, 0.25, 0], ["Nb", "4f", 0.25, 0.25, 0.5], ["Nb", "8n", 0, 0.2511, 0.2488], ["Nb", "8o", 0.249, 0, 0.2599], ["W", "2c", 0.5, 0, 0.5], ["Mo", "2d", 0, 0, 0.5]], "relaxed_in": "r²SCAN", "starting_structure": "a calculated one from the Alexandria database"}, "values": {"mean_charges_e": {"Nb": 0.12, "W": -0.98, "Mo": -0.65}, "charges_of_unlike_sites_e": {"Nb1": 0.01, "Nb2": 0.01, "Nb3": -0.04, "Nb4": 0.36, "Nb5": 0.06, "Nb6": 0.18}, "mean_basin_volumes_Å3": {"Nb": 17.4, "W": 21.0, "Mo": 19.1}}, "ground_state": {"method": "r²SCAN", "program": "our DFT code", "energy_above_hull_meV_per_atom": 8, "magnetic_order": "none"}, "run_times": {"this_property": ["Our DFT code, r²SCAN single point with Bader charges (16 atoms, 800 k-points): 44 s on 16 vCPUs (AMD EPYC)."]}}